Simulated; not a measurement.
{"formula": "MgInAlF6", "space_group": "P312", "property": "large polarons", "method": {"name": "r²SCAN, by Fröhlich's model and Feynman's solution of it, from the band masses, the Born charges and the vibrations at Γ", "program": "dft", "known_error": "In our tests on six simple semiconductors and halides, the electrons' coupling lay within 20% of the value that follows from measurements in five (listed by Devreese, arXiv:cond-mat/0004497) and was half of it in CuCl (whose measured phonon we took from memory), and holes, edges of d or f bands and compounds of Pb, Bi or Po weren't tested."}, "notes": ["Spin–orbit coupling is left out. Where an edge is made of the levels of In, other than s levels, it can change that carrier's mass severalfold, and the other values change with the mass.", "Masses are in electron masses, at the polar phonons' energy from each band edge, and α is the Fröhlich coupling. The model leaves out short-range forces, which can trap a carrier whatever its α.", "Here k is in the reciprocal vectors of the cell that is given.", "The remaining notes are on the crystal's structure and ground state.", "The gap of a halide in r²SCAN is typically 25 to 35% too narrow, by our tests."], "caution": "Some of these results are doubtful; see the notes after them.", "values": {"electron_frohlich_coupling": 7.69, "electron_polaron_binding_meV": null, "electron_polaron_mass_m_e": null, "hole_frohlich_coupling": 9.94, "hole_polaron_binding_meV": null, "hole_polaron_mass_m_e": null, "mean_longitudinal_polar_phonon_meV": 30}, "structure": {"cell": {"a": 5.108, "c": 6.015}, "sites": [["Mg", "1a", 0, 0, 0], ["In", "1d", "1/3", "2/3", 0.5], ["Al", "1e", "2/3", "1/3", 0], ["F", "6l", 0.3584, 0.0568, 0.8297]], "relaxed_in": "r²SCAN", "starting_structure": "a calculated one from the Alexandria database"}, "ground_state": {"method": "r²SCAN", "program": "dft", "energy_above_hull_meV_per_atom": 49, "magnetic_order": "none"}, "notes_on_the_results": {"notes": ["ε∞ is 2.33 and ε₀ is 12.3, and 1/ε∞ − 1/ε₀, as a mean over directions, is 0.341. The longitudinal polar modes that screen most lie between 10 and 83 meV. One mean stands for them only roughly.", "Electrons, at M: the conductivity mass is 0.86, and α uses ⟨√m⟩² = 0.92. Summed over the polar modes, α is 7.69, and with a mean phonon of 30 meV the length √(ħ/2mω) is 11.7 Å. The polaron is bound by 279 meV, and its mass is 34. The polaron's binding and mass count as no value, since so strongly coupled a carrier may well trap itself and hop, which a large polaron's model doesn't describe.", "Holes, at a point near k = (0.33, 0.33, 0.17): the conductivity mass is 1.5, and α uses ⟨√m⟩² = 1.6. Summed over the polar modes, α is 9.94, and with a mean phonon of 30 meV the length √(ħ/2mω) is 9.0 Å. The polaron is bound by 405 meV, and its mass is 190. The polaron's binding and mass count as no value, since so strongly coupled a carrier may well trap itself and hop, which a large polaron's model doesn't describe."]}, "run_times": {"this_property": ["r²SCAN DFPT Γ-point phonons, permittivity and Born charges with their ground state (9 atoms, 81 k-points, further k-points of its own for the field's response): 17 s on 16 vCPUs (AMD EPYC).", "r²SCAN single point with band energies, 3 runs (9 atoms, 81 k-points): from 5 s (bands at 1 k-point) to 13 s (bands at 98 k-points) on 4 vCPUs (AMD EPYC), summing to 28 s.", "Together these used 6.4 vCPU-minutes."]}}